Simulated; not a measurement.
{"property": "adsorption energy", "adsorbate": "SiMe3(NHSiMe3)", "adsorbate_name": "hexamethyldisilazane", "adsorbate_formula": "C6H19NSi2", "surface": "bare Rh(111)", "series": ["Adsorption of trimethylsilyl compounds, Me3SiX, on bare Rh(111), changing the group X", "Adsorption of SiMe3(NHSiMe3) on the close-packed faces of bare metals, changing the metal"], "definition": "The energy of the slab with one adsorbate, less those of the relaxed clean slab and the free adsorbate, so that a negative one means binding. It has no zero-point, thermal or spin–orbit term.", "method": "Plane-wave PAW DFT, with a dipole correction and Gaussian smearing of 0.2 eV, extrapolated to none. r²SCAN+rVV10 relaxed the slabs at a cutoff of 570 eV with a shifted 2×2 mesh, and their energies are single points with a Γ-centred 3×3 mesh. rev-vdW-DF2 and vdW-DF2 each relaxed the lowest structure and its references again, with no search of its own (so a looser form may be lower in it) and with the slab scaled to its own lattice, at 510 eV (570 for vdW-DF2). The free adsorbate is in a box, at Γ with 0.01 eV of smearing, relaxed from a conformer that the learned potential OrbMol chose. The DFT code's cutoffs are the middle of a smooth edge, and its single points have its search for lower electronic states. The slab's runs have no spin, though r²SCAN+rVV10 would lower the clean one's free energy at this smearing by 0.10 eV by making it magnetic, which is probably an artefact.", "slab": "The slab was cut from the bulk crystal, with 4 atomic layers. The lowest 2 are held at the bulk's places. Its cell has 64 Rh, and one adsorbate on one side, which is 1.01 per nm².", "search": "The learned potential PET-MAD with D3 and another learned potential proposed poses from 240 starts and 48 further moves. DFT took a few steps in 10 trials, and went on to relax 5. The search was for the whole molecule, and didn't look for its reactions, whose products may lie much lower. Starts were put in contact, so a barrier may lie between the gas and a structure here.", "known_errors": "Against 16 measured energies of NH₃ and small organic molecules on Cu, Ag, Au and Pt, r²SCAN+rVV10 failed our check. It missed them by 0.22 eV on average (31% of their mean), always binding too strongly, and changes between like cases by 0.22 eV (42%). The other methods' errors in the energies were 11% in rev-vdW-DF2, 34% in vdW-DF2 and 55% in RPBE (4 cases). None of those adsorbates had Si. Against the RPA on its own structures, on Cu, Ru, Mo and TiN, r²SCAN+rVV10 bound molecules more strongly by 0.42 eV on average (44%, in 38 cases), and atoms and radicals by 0.45 eV (12%, in 17). rev-vdW-DF2 did so by 21% and 13%. In 70 random cases, two searches that were at least as thorough as this one differed by over 0.05 eV in five (by up to 1.2 eV, or about 50%), and in a sixth only one of them found a minimum with the molecule whole. So a lower structure is missed in a few per cent or more. In 25 cases, 1.3 to 2 times the area moved the energy by 0.02 eV on average (1%), and 0.19 at most. On ten metallic faces two more held layers moved CO's and O's energies by 0.06 eV on average (2%), and by 0.13 at most.", "adsorption_energy_eV": {"r²SCAN+rVV10": -1.13, "rev-vdW-DF2": -0.84, "vdW-DF2": -0.72}, "agreement": "The 3 functionals agree on the sign. They span 0.41 eV, or 36% of r²SCAN+rVV10's value.", "lower_product_from_another_start": {"about": "So in r²SCAN+rVV10 the whole adsorbate is at best metastable. The barrier to this wasn't calculated and may be high, and other products may lie lower.", "binding": "It is split into C4H13NSi2 (bonded to the surface's Rh) and 2 × CH3 (bonded to the surface's Rh). Within the adsorbate 2 Si–C bonds opened.", "energy_from_the_same_zero_eV": {"r²SCAN+rVV10": -1.96, "rev-vdW-DF2": -1.53, "vdW-DF2": 0.02}}, "log10_of_the_desorption_rate_per_s": {"about": "Only an estimate, which takes the binding energy for the barrier. Its prefactor of 1e16 per second is assumed, and could be off by two or three powers of ten. Each 0.1 eV of error in the energy is about another, and r²SCAN+rVV10 mostly binds too strongly, so the true rate is probably higher, and may lie outside the range. A reaction may come first.", "150 °C": {"r²SCAN+rVV10": 3, "range_over_the_functionals": [3, 7]}, "300 °C": {"r²SCAN+rVV10": 6, "range_over_the_functionals": [6, 10]}}, "in_r²SCAN+rVV10": {"geometry": {"about": "A bond here is a distance within 0.4 Å of the sum of two covalent radii, or 0.3 Å with H.", "binding": "1 of its H is bonded to 1 Rh of the surface.", "bonds_to_the_surface": {"adsorbate H (which had bonds to 1 C) to surface Rh": {"ang": [1.93], "bond_index_ICOBI": [0.07]}}, "height_of_its_lowest_C_over_the_outermost_Rh_ang": 2.73, "its_most_changed_bonds_free_and_adsorbed_ang": {"C–H": [[1.092, 1.13], [1.092, 1.106], [1.092, 1.106], [1.093, 1.099]], "Si–C": [[1.872, 1.892], [1.869, 1.864], [1.871, 1.866], [1.869, 1.868]]}, "largest_move_in_the_slab_but_for_H_ang": {"Rh": 0.06}, "shortest_distance_to_its_periodic_images_ang": 3.34}, "parts_of_the_energy_eV": {"straining_the_slab": 0.03, "straining_the_adsorbate": 0.16, "between_its_periodic_images_without_the_slab": -0.03, "joining_the_two_in_those_shapes": -1.29}, "rVV10's_term_within_the_whole_eV": -0.78, "bader_charges_e": {"net_on_the_adsorbate's_atoms": 0.04, "at_its_closest_bonds_before_and_after": {"adsorbate H (which had bonds to 1 C)": [-0.01, -0.02], "surface Rh": [-0.06, 0.01]}}, "dipole_of_the_free_adsorbate_debye": 0.47, "work_function_clean_and_covered_eV": [5.23, 4.32], "d_band_centre_of_the_clean_site_from_the_fermi_level_eV": {"Rh": -1.91}, "other_relaxed_structures": [{"binding": "1 of its H is bonded to 1 Rh of the surface; its N is bonded to 1 Rh of the surface; 1 of its C is bonded to 1 Rh of the surface.", "closest_bonds": ["adsorbate H (which had bonds to 1 C) to surface Rh, 1.94 Å", "adsorbate N (which had bonds to 1 H and 2 Si) to surface Rh, 2.48 Å"], "energy_from_the_same_zero_eV": -1.1}], "structure": {"about": "In Å, from the slab's nearest atom, with z along the outward normal.", "cell_ang": [[10.714, 0.0, 0.0], [-5.357, 9.279, 0.0], [0.0, 0.0, 30.0]], "adsorbate": ["Si -1.38 -0.65 3.85", "C -0.03 -0.03 2.67", "H -0.66 0.30 1.79", "H 0.51 0.85 3.02", "H 0.67 -0.83 2.43", "C -2.82 0.54 3.70", "H -3.26 0.47 2.69", "H -2.50 1.58 3.84", "H -3.60 0.32 4.42", "C -0.65 -0.65 5.56", "H 0.24 -1.28 5.62", "H -1.37 -1.00 6.31", "H -0.35 0.36 5.83", "C -2.82 -4.98 3.26", "Si -1.51 -3.84 3.93", "C 0.18 -4.36 3.30", "C -1.50 -3.97 5.79", "N -1.91 -2.23 3.40", "H -3.79 -4.83 3.74", "H -2.54 -6.03 3.35", "H -2.99 -4.79 2.18", "H 0.19 -4.32 2.20", "H 0.98 -3.69 3.64", "H 0.44 -5.38 3.60", "H -1.41 -5.02 6.08", "H -2.43 -3.59 6.22", "H -0.67 -3.44 6.26", "H -2.57 -2.23 2.62"], "nearest_atoms_of_the_slab": ["Rh 0.00 0.00 0.00", "Rh -2.69 -4.64 -0.05", "Rh -0.01 -4.64 -0.05", "Rh -2.71 0.00 -0.06", "Rh -1.36 2.34 -0.07", "Rh -1.36 -2.33 -0.05", "Rh 1.34 -2.33 -0.07", "Rh -4.04 -2.32 -0.06", "Rh -5.37 -4.64 -0.06", "Rh -4.03 -6.95 -0.07", "Rh 2.69 0.00 -0.06", "Rh 2.67 -4.64 -0.06", "Rh -4.03 2.32 -0.06", "Rh -5.37 0.00 -0.06", "Rh -1.35 -6.97 -0.06"]}}, "as_the_other_functionals_relaxed_it": {"rev-vdW-DF2": {"lattice_longer_by_percent": 0.6, "binding": "Its H is near enough to the surface's Rh for a long or partial bond.", "distance_from_its_H_to_Rh_ang": 2.09}, "vdW-DF2": {"lattice_longer_by_percent": 4.3, "binding": "No atom of it is within bonding distance of the surface, and it has no ordinary hydrogen bond.", "distance_from_its_H_to_Rh_ang": 2.5}}, "orbital_levels_from_the_vacuum_eV": {"about": "An empty level within 1.2 eV of the vacuum is left out.", "r²SCAN+rVV10": {"free_adsorbate": {"highest_filled": -5.75}}}, "runs_below": "They are those on the slab with its adsorbate, and any that ran out of memory. The references' had like inputs, and are left out with their warnings. The first steps were stopped after six on purpose, which the DFT code can call a failure.", "run_times": ["run in the DFT code that needed more memory: 43 s on 8 vCPUs (AMD EPYC).", "relaxations with a learned potential, and not DFT (92 atoms): 26 s on one shared H100.", "search for poses with the learned potential PET-MAD-S 1.6.0 and D3 (92 atoms): 1,446 s on 16 vCPUs (AMD EPYC).", "r²SCAN+rVV10 first steps from several poses in the DFT code, 3 runs (92 atoms): 444 to 2,604 s each on 8 vCPUs (AMD EPYC, Intel Xeon).", "r²SCAN+rVV10 relaxation, 5 runs (92 atoms): 432 to 1,310 s each on 8 vCPUs (AMD EPYC, Intel Xeon).", "r²SCAN+rVV10 single point, 4 runs (92 atoms): 393 to 1,284 s each on 8 vCPUs (AMD EPYC, Intel Xeon).", "rev-vdW-DF2 relaxation, 2 runs (92 atoms): 281 to 872 s each on 8 vCPUs (AMD EPYC, Intel Xeon).", "rev-vdW-DF2 single point, 2 runs (92 atoms): 101 to 120 s each on 8 vCPUs (AMD EPYC, Intel Xeon).", "vdW-DF2 relaxation, 2 runs (92 atoms): 724 to 732 s each on 8 vCPUs (Intel Xeon).", "vdW-DF2 single point, 2 runs (92 atoms): 76 to 150 s each on 16 vCPUs (AMD EPYC, Intel Xeon)."]}